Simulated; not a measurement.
{"formula": "IrZn2", "space_group": "I4/mmm", "property": "optical response and colour of a metal", "method": {"name": "r²SCAN", "program": "dft", "known_error": "In our tests on 21 metals, its reflectance near 633 nm missed the measured one by 4 percentage points in the median, but by 19 to 28 in copper, TiN and AuAl₂, and in an earlier test by 38 in VN."}, "notes": ["The spectrum is that of independent particles, without local fields or spin–orbit coupling. The free electrons' damping isn't calculated, but taken as 0.1 eV. The transitions between bands are smeared by 0.1 eV, and their lifetimes, which would smooth peaks and dips, are left out.", "A reflectance is a flat surface's at normal incidence, and the colour is that of its mirror reflection in daylight. They and ε are means over polarisations. The film is free-standing and has that mean ε, and the sunlight is AM1.5G. The sphere is far smaller than the wavelength, and a value for a range is a mean over photon energy.", "The lowest plasmon is taken as the first energy at which ε₁ rises through zero with an ε₂ under 2, or under 5 if that zero is sharp. The strongest peak of energy loss can lie far higher. Over 8 eV ε₁ often grazes zero, so the plasmon can be many eV wide, and another zero could have counted. Its energy hasn't been tested against measurement."], "caution": "The crystal's structure or ground state is in some doubt; see the notes after the results.", "values": {"unscreened_plasma_energy_of_free_electrons_eV": 5.78, "least_unscreened_plasma_energy_over_polarisations_eV": 5.48, "polarisation_of_plasmon_and_onset": "along c", "lowest_plasmon_eV": 14.03, "interband_onset_eV": null, "reflectance_percent": {"450 nm": 47, "550 nm": 48, "633 nm": 55, "650 nm": 56}, "permittivity_at_633_nm": {"ε1": -1.8, "ε2": 21}, "interband_ε2": {"0.5 eV": 0.41, "0.75 eV": 2.6, "1 eV": 13, "1.25 eV": 18, "1.5 eV": 21, "2 eV": 19, "3 eV": 12, "5 eV": 13}, "plasmonic_quality_−ε1/ε2_at_633_nm": 0.09, "colour_CIELAB": {"L*": 76, "a*": 3, "b*": 2, "C*": 4}, "sunlight_absorbed_by_an_opaque_piece_percent": 45, "daylight_through_a_10_nm_film_percent": 28, "width_of_hyperbolic_range_eV": 0.0, "absorption_of_a_small_sphere_in_water_um2_per_um3": {"400 to 700 nm": 17, "700 to 1350 nm": 6.2}, "mean_interband_ε2_from_800_to_2500_nm": 12}, "structure": {"cell": {"a": 3.075, "c": 8.621}, "sites": [["Ir", "2a", 0, 0, 0], ["Zn", "4e", 0, 0, 0.3348]], "relaxed_in": "r²SCAN", "starting_structure": "a calculated one from the Alexandria database"}, "ground_state": {"method": "r²SCAN", "program": "dft", "energy_above_hull_meV_per_atom": 68, "magnetic_order": "none"}, "notes_on_the_results": {"notes": ["The free electrons' plasma energy is 5.78 eV (5.5 across c and 6.3 along c). The plasmon is given for light polarised along c, where the crystal conducts best. That polarisation's ε₁ first rises through zero at 2.08 eV, but with an ε₂ of 10 that is too damped to count as a plasmon. The lowest zero that is sharp, or has little loss, is the plasmon at 14.03 eV.", "Up to 8 eV, the mean ε₂ of the transitions between bands has local peaks of 22 at 1.8 eV, 13 at 4.9 eV and 12 at 5.8 eV. For light polarised along c, the ε₂ of the transitions between bands is already over 1 at 0.3 eV, the lowest energy that is looked at, so no onset is given. But it falls under 1 higher up. Counting only energies below 5 eV, it stays there longest from 0.35 eV, and that stretch ends at 0.62 eV. A clear window, in which it stays under 1 just above the plasmon, is looked for only where the plasmon lies under 5 eV.", "At 633 nm, depending on the polarisation, it reflects 58% across c and 49% along c, a contrast of 9 points.", "Between 0.5 and 5 eV, a small sphere of it in water absorbs with its most prominent peak at 3.84 eV, where its cross-section for each volume is 33 μm² per μm³ and ε is 2.3 + 6.8i for the polarisation that absorbs most. The sphere's plasmon needs ε₁ near −3.5 and a small ε₂.", "From 2.08 eV to 3.21 eV, ε₁ is negative for one polarisation and positive for another, and that is the widest of several such stretches. But to count as hyperbolic it has to be larger in size than ε₂ in both, and no such range is 0.05 eV wide. Within that stretch it comes nearest at 2.76 eV, where ε is −2.1 + 13i across c and 4.3 + 13i along c.", "The remaining notes are on the crystal's structure and ground state.", "Another structure of this formula, one from OQMD in space group Cmcm, lies 62 meV per atom below the crystal."]}, "run_times": {"this_property": ["r²SCAN single point with independent-particle optics (3 atoms, 1,600 k-points, 800-point k-mesh for the optics, 40 bands, k·p interpolation between the k-points): 86 s on 4 vCPUs (Intel Xeon)."]}}